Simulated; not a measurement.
{"formula": "LiFeGeO4", "space_group": "Imma", "property": "refractive index and optical absorption", "method": {"name": "r²SCAN+U by independent particles, moved to HSE06's gap, without excitons, local fields, phonons or spin–orbit coupling", "program": "dft", "known_error": "We have no test on magnets, and in our tests on 54 other crystals with direct gaps over 1.2 eV, it missed the refractive index measured below the gap by 3% on average."}, "notes": ["In a magnet one shift for all transitions is crude, and those within an ion's own shell, which colour many such crystals, are missing.", "The onsets share the error of HSE06's gap. In our tests on 44 magnetic insulators of 3d metals, HSE06 missed the measured gap, mostly an edge of absorption, by 0.7 eV on average, and was usually too wide.", "The remaining notes are on the crystal's structure and ground state.", "In our tests on oxides, the gap in r²SCAN with a U missed measured ones by 0.5 eV on average, and was about as often too wide as too narrow.", "r²SCAN+U can choose the wrong magnetic order, or give one to a crystal that really has none."], "structure": {"cell": {"a": 5.763, "b": 5.929, "c": 8.34}, "sites": [["Li", "4e", 0, 0.25, 0.6163], ["Fe", "4a", 0, 0, 0], ["Ge", "4c", 0.25, 0.25, 0.25], ["O", "8h", 0, 0.0328, 0.2452], ["O", "8i", 0.2348, 0.25, 0.0243]], "relaxed_in": "r²SCAN+U (U = 2.5 eV on Fe)", "starting_structure": "a calculated one, made by putting other elements into a structure from the Materials Project or the Crystallography Open Database and relaxing it with the learned potential PET-OMat"}, "values": {"refractive_index_at_long_wavelengths": 1.94, "electronic_permittivity": 3.76, "refractive_index_at_589_nm": 1.99, "refractive_index_at_589_nm_by_polarisation": {"along a": 1.96, "along b": 2.02, "along c": 1.99}, "birefringence_at_long_wavelengths": 0.047, "birefringence_at_589_nm": 0.063, "abbe_number": 24, "onset_of_direct_absorption_at_1_per_μm_eV": 3.46, "onset_above_band_gap_eV": 0.53, "onset_of_direct_absorption_at_10_per_μm_eV": 4.56, "direct_absorption_at_589_nm_per_μm": 0, "efficiency_of_an_ideal_solar_cell_0.5_μm_thick_by_direct_absorption_percent": 1.4}, "ground_state": {"method": "r²SCAN+U", "program": "dft", "energy_above_hull_meV_per_atom": 20, "magnetic_order": "antiferromagnetic"}, "notes_on_the_results": {"notes": ["Every transition is moved up by 0.99 eV, which makes the least direct gap 2.95 eV, as in HSE06. That is also its band gap, to within 0.02 eV.", "The transition across r²SCAN+U's least direct gap is forbidden or nearly so: its Kane energy 2|p|²/m is under 0.01 eV. No transition at that point up to 3.0 eV higher has a mean Kane energy of 1 eV.", "Direct absorption that is under 1 per μm, but can still matter in a thick piece, begins at the least direct gap of 2.95 eV.", "Some polarisation reaches 1 per μm at 3.38 eV, and at 3.73 eV all of them do, a spread of 0.34 eV. By axis, it is first reached at 3.69 eV along a, 3.45 eV along b and 3.38 eV along c. In between, the strongest absorption falls back to 0.98 per μm, at 3.45 eV.", "Up to 10 eV, the mean ε₂, smoothed by 0.1 eV, has peaks of 3.5 at 5.1 eV, 4.3 at 6.0 eV and 3.3 at 6.9 eV.", "Sunlight (AM1.5G) offers 2.2 mA/cm² above the band gap of 2.93 eV, of which a film 500 nm thick on a mirror, with no reflection at its front, absorbs 0.6. With only the radiative loss of a perfect absorber with that gap, a film's efficiency would be 1.4%."]}, "run_times": {"this_property": ["HSE06 single point with band energies (28 atoms, 24 k-points, bands at 3 k-points, spin-polarised): 41 s on 16 vCPUs (Intel Xeon 6975P-C).", "r²SCAN+U single point with independent-particle optics (28 atoms, 150 k-points, 75-point k-mesh for the optics, 203 bands, k·p interpolation between the k-points, spin-polarised): 37 s on 16 vCPUs (AMD EPYC).", "r²SCAN+U single point with independent-particle optics (28 atoms, 150 k-points, 1 k-point for the optics, 57 empty bands, spin-polarised): 36 s on 16 vCPUs (AMD EPYC).", "Together these used 30 vCPU-minutes."]}}